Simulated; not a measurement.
{"formula": "Ac2NpO5", "space_group": "C2/c", "property": "electric field gradients and quadrupole couplings", "method": {"name": "r²SCAN+U (U = 1 eV on Np)", "program": "dft", "known_error": "In our tests on 74 crystals, none a known magnet or with a U, 83 quadrupole couplings lay typically 10% from the measured ones, but small ones can be far off, and in four salts with nearly degenerate d orbitals Fe's Mössbauer splittings were mostly 1.6 to 3 times too large."}, "notes": ["The gradients are for atoms at rest. Vzz is the tensor's principal value of largest size. A coupling is the size of eQVzz/h, for the isotope's tabulated quadrupole moment Q (Stone, IAEA, INDC(NDS)-0833, 2021). A site's number counts its element's sites in the structure's order.", "Spin–orbit coupling is left out, which can move the gradients at and beside Np. In our tests it moved some heavy elements' by next to nothing, and Bi's in Bi₂Se₃ by over half.", "We haven't compared a gradient at Ac with measurement, so the known error doesn't cover it.", "The gradients are those of the magnetic state, whose order, uneven filling of the orbitals or slight distortion can give a site a gradient or an asymmetry that the structure's symmetry forbids. Where it makes a site's atoms differ, the largest is given. An NQR line leaves out the hyperfine field of that order, which would split it.", "The remaining notes are on the crystal's structure and ground state.", "The ground state's moments on neptunium are the spins alone, without the orbital moments that spin–orbit coupling brings. The real moments on neptunium, and their order, may be quite different, or they may vanish.", "With spin–orbit coupling a gap in r²SCAN+U is usually too narrow, so it needn't be nearer the real one than the gap without.", "r²SCAN+U can choose the wrong magnetic order, or give one to a crystal that really has none."], "caution": "Some of these results are doubtful; see the notes after them.", "structure": {"cell": {"a": 12.472, "b": 5.895, "c": 8.261, "beta": 110.19}, "sites": [["Ac", "8f", 0.1719, 0.4726, 0.333], ["Np", "4a", 0, 0, 0], ["O", "4e", 0, 0.1672, 0.25], ["O", "8f", 0.14, 0.2416, 0.0354], ["O", "8f", 0.1532, 0.2473, 0.6029]], "relaxed_in": "r²SCAN+U (U = 1 eV on Np)", "starting_structure": "a calculated one from the Alexandria database"}, "values": {"sites": {"Ac": {"Vzz_1e21_V_per_m2": 40.6, "asymmetry": 0.1}, "Np": {"Vzz_1e21_V_per_m2": null}, "O1": {"Vzz_1e21_V_per_m2": 2.09, "asymmetry": 0.14, "Vzz_axis": "along b", "isotope": "17O", "quadrupole_coupling_size_MHz": 1.29, "highest_NQR_line_MHz": 0.386}, "O2": {"Vzz_1e21_V_per_m2": -1.73, "asymmetry": 0.94, "Vzz_axis": "at 29° to its shortest bond (to Np)", "isotope": "17O", "quadrupole_coupling_size_MHz": 1.07, "highest_NQR_line_MHz": 0.286}, "O3": {"Vzz_1e21_V_per_m2": 2.05, "asymmetry": 0.3, "Vzz_axis": "at 42° to its shortest bond (to Np)", "isotope": "17O", "quadrupole_coupling_size_MHz": 1.27, "highest_NQR_line_MHz": 0.374}}}, "ground_state": {"method": "r²SCAN+U", "program": "dft", "energy_above_hull_meV_per_atom": 38, "magnetic_order": "ferromagnetic", "kind_of_order_is_decided_in_this_method": false}, "notes_on_the_results": {"notes": ["In 10²¹ V/m², Vzz comes out as +68.1 (asymmetry 0.26) at Np. That isn't given as a value, since the f shell may be partly filled, and this calculation can't be relied on for which of its orbitals are filled.", "By Löwdin's projections, O1's p orbital along the axis of Vzz holds 1.61 electrons, and the two across it 1.63 each on average; O2's p orbital along the axis of Vzz holds 1.61 electrons, and the two across it 1.62 each on average; O3's p orbital along the axis of Vzz holds 1.59 electrons, and the two across it 1.63 each on average. These counts move charge from anions to cations, so they compare only between sites with like neighbours, and to about 0.03 electron. In our tests an imbalance of under 0.2 electron followed the gradient poorly.", "Where the asymmetry is near 1, Vzz's sign and axis say little.", "The remaining notes are on the crystal's structure and ground state.", "The magnetic order is undecided, since the lowest states are too close to rank with confidence.", "The gap depends on the order: in r²SCAN+U and on the same k-points, another state, with opposed spins and no net moment, has a gap that is 0.07 eV wider.", "The electrons with a U may settle in several states, and this is the lowest that a search found in this cell."]}, "run_times": {"this_property": ["r²SCAN+U single point with electric field gradients (16 atoms, 240 k-points, spin-polarised): 70 s on 16 vCPUs (Intel Xeon).", "r²SCAN+U single point (16 atoms, 240 k-points, spin-polarised): 1.8 min on 16 vCPUs (Intel Xeon).", "Together these used 47 vCPU-minutes."]}}